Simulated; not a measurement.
{"formula": "Pb7Fe7F34", "space_group": "P-1", "property": "magnetic ordering temperature, exchange couplings and magnons", "method": {"name": "r²SCAN+U (U = 2.5 eV on Fe) fit to collinear orders' energies, with a classical Monte Carlo", "program": "The DFT code and UppASD 6.0.2", "known_error": "On oxides and fluorides with a U it was mostly too low, and came within a quarter of the measured ordering temperature for 7 of 9 in our first test but only 1 of 11 in a second, where it gave 0.1 to 2 times the measured one, and it was far too high for a ferromagnetic iodide."}, "notes": ["These values belong to the calculated collinear order, which may well not be the real one, and another order would have others.", "The couplings are from the energies of collinear orders, with the relaxed crystal held. 23 runs were made, in cells of up to 96 atoms. The k-meshes have 18 to 36 points.", "The model leaves out anisotropy, which can hold a collinear order against a small gain.", "The Curie–Weiss temperature is much rougher than an ordering temperature, and can have the wrong sign where couplings compete.", "A coupling's neighbours are the number of such pairs that an atom of its first site has, on average.", "With a U the couplings and magnons may still be too strong. Classical spins order too low, which can hide that in the temperature.", "An element's sites are numbered as they come in the structure.", "The values leave out spin–orbit coupling.", "The remaining notes are on the crystal's structure and ground state.", "In our tests on five chlorides and bromides, the gap in r²SCAN with a U was up to 1.5 eV too narrow. We have tested no fluoride, whose gap may be several eV too narrow.", "r²SCAN+U can choose the wrong magnetic order, or give one to a crystal that really has none.", "With a U, an order of the d orbitals can distort a crystal far more than it really does."], "caution": "Some of these results are doubtful; see the notes after them.", "values": {"curie_temperature_K": null, "mean_field_temperature_K": null, "curie_weiss_temperature_K": -123, "model_keeps_the_order": false, "magnon_bandwidth_meV": null, "mean_spins_with_what_they_induce_μB": {"Fe1": 4.0, "Fe4": 5.0, "Fe2": 5.0, "Fe3": 5.0}, "chief_couplings": [{"pair": "Fe4–Fe3", "distance_Å": 3.66, "neighbours": 1, "spins": "opposed", "J_meV": -17.6}, {"pair": "Fe4–Fe3", "distance_Å": 5.41, "neighbours": 1, "spins": "opposed", "J_meV": -0.25}, {"pair": "Fe4–Fe3", "distance_Å": 5.68, "neighbours": 1, "spins": "opposed", "J_meV": -0.43}, {"pair": "Fe4–Fe2", "distance_Å": 3.66, "neighbours": 1, "spins": "opposed", "J_meV": -18.1}, {"pair": "Fe4–Fe2", "distance_Å": 5.38, "neighbours": 1, "spins": "opposed", "J_meV": 0.8}, {"pair": "Fe4–Fe2", "distance_Å": 5.74, "neighbours": 1, "spins": "opposed", "J_meV": -1.2}, {"pair": "Fe1–Fe3", "distance_Å": 3.85, "neighbours": 2, "spins": "opposed", "J_meV": -9.9}, {"pair": "Fe1–Fe2", "distance_Å": 3.86, "neighbours": 2, "spins": "opposed", "J_meV": -8.9}, {"pair": "Fe2–Fe2", "distance_Å": 5.0, "neighbours": 1, "spins": "parallel", "J_meV": -0.8}, {"pair": "Fe2–Fe3", "distance_Å": 5.11, "neighbours": 1, "spins": "parallel", "J_meV": -0.27}, {"pair": "Fe2–Fe3", "distance_Å": 5.5, "neighbours": 1, "spins": "parallel", "J_meV": -0.6}]}, "structure": {"cell": {"a": 7.637, "b": 9.897, "c": 9.918, "alpha": 69.02, "beta": 79.93, "gamma": 79.88}, "sites": [["Pb", "1a", 0, 0, 0], ["Pb", "2i", 0.0962, 0.7389, 0.7423], ["Pb", "2i", 0.2934, 0.1613, 0.5448], ["Pb", "2i", 0.2982, 0.548, 0.1597], ["Fe", "1h", 0.5, 0.5, 0.5], ["Fe", "2i", 0.1984, 0.8639, 0.3505], ["Fe", "2i", 0.1994, 0.3544, 0.8619], ["Fe", "2i", 0.4648, 0.1663, 0.1642], ["F", "2i", 0.0026, 0.0088, 0.2605], ["F", "2i", 0.0114, 0.4925, 0.7583], ["F", "2i", 0.018, 0.2532, 0.0137], ["F", "2i", 0.0202, 0.7542, 0.4952], ["F", "2i", 0.1834, 0.7784, 0.2089], ["F", "2i", 0.1901, 0.489, 0.9639], ["F", "2i", 0.1953, 0.2097, 0.7782], ["F", "2i", 0.1957, 0.9657, 0.4827], ["F", "2i", 0.2279, 0.2505, 0.2469], ["F", "2i", 0.2979, 0.897, 0.9], ["F", "2i", 0.3202, 0.428, 0.4221], ["F", "2i", 0.3734, 0.9832, 0.2105], ["F", "2i", 0.3742, 0.4581, 0.7136], ["F", "2i", 0.3898, 0.7221, 0.4383], ["F", "2i", 0.3937, 0.2321, 0.9704], ["F", "2i", 0.4628, 0.6443, 0.8796], ["F", "2i", 0.4674, 0.8934, 0.6432]], "relaxed_in": "r²SCAN+U (U = 2.5 eV on Fe)", "starting_structure": "a measured one from the Crystallography Open Database"}, "ground_state": {"method": "r²SCAN+U", "program": "dft", "energy_above_hull_meV_per_atom": 4, "magnetic_order": "ferrimagnetic", "kind_of_order_is_decided_in_this_method": false}, "notes_on_the_results": {"notes": ["They are fitted to E = −Σ J e·e over pairs of unit vectors, so a positive J favours parallel spins. There are 16 couplings, out to 5.7 Å, which take in those of longer bonds. Of the couplings, 5 are too small to tell from none, and taken as none. The fit misses the energies by 0.07 meV per spin, where those energies span 32 meV per spin.", "All of one atom's couplings add up to: Fe1 +37.5, Fe4 +36.7, Fe2 +25.7, Fe3 +27.2 meV. In such a sum each counts as positive where it favours this order. In the model, parallel spins lie 32 meV per spin above this order, with the structure held.", "Cooled in UppASD, the model ends in another collinear order, 0.37 meV per spin below this order. That gain is 2.3% of the cooled state's energy. In that state the Fe2–Fe2 pairs at 5.00 Å that are parallel in this order have a mean cosine of −1.00, and the Fe2–Fe3 pairs at 5.11 Å that are parallel in this order have a mean cosine of −1.00.", "In a classical Monte Carlo (UppASD) the cooled state orders at 39 K, against 124 K in mean field. Since that state isn't the collinear order that was calculated, neither of its temperatures is given as a value. In a ferrimagnet the Curie–Weiss temperature describes only the susceptibility far above the transition, and says little about the transition itself.", "With the same couplings, quantum spins that all had one S would have mean-field and Curie–Weiss temperatures (S + 1)/S times as large as these classical ones. But the model's moments differ in size, and if the real spins do too, no such factor holds.", "The remaining notes are on the crystal's structure and ground state.", "The crystal's relaxation began in space group C2/m with 48 atoms in the primitive cell, and didn't keep that symmetry.", "The magnetic order is undecided, since the lowest states are too close to rank with confidence."]}, "run_times": {"this_property": ["r²SCAN+U single point, 23 runs (spin-polarised): from 28 s (48 atoms, 36 k-points) to 3.6 min (96 atoms, 18 k-points) on 16 vCPUs, summing to 42 min.", "UppASD, classical Heisenberg Monte Carlo temperature scan with the model's ground state (7 spins and 21 couplings per cell, supercells of some thousands of spins): 17 s on 16 vCPUs (Intel Xeon).", "Together these used 11 vCPU-hours."]}}